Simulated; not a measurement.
{"formula": "C3H6P2O3", "space_group": "Pmn2_1", "property": "band gap", "method": {"name": "HSE06, without phonons or spin–orbit coupling, but for the values that name the coupling", "program": "dft", "known_error": "In our tests on crystals of molecules or rare-gas atoms, HSE06's gap was 2 to 4.6 eV narrower than our G₀W₀'s and 3.8 narrower than one measured band gap, though 0.3 above one edge of absorption."}, "notes": ["HSE06's band edges were sought on its k-mesh, at points where the ground state's bands lie at or near their edges, and where its own levels pointed to a narrower gap. So a place that symmetry doesn't fix is usually taken from those bands, and is only rough.", "Coordinates of k are in the reciprocal axes of the conventional cell."], "structure": {"cell": {"a": 8.258, "b": 5.699, "c": 6.276}, "sites": [["C", "2a", 0, 0.011, 0], ["C", "4b", 0.1682, 0.3865, 0.1708], ["H", "4b", 0.1074, 0.9419, 0.9203], ["H", "4b", 0.1752, 0.5739, 0.2042], ["H", "4b", 0.2176, 0.668, 0.5976], ["P", "2a", 0, 0.0935, 0.423], ["P", "2a", 0, 0.3346, 0.9816], ["O", "2a", 0, 0.9195, 0.217], ["O", "4b", 0.1533, 0.2636, 0.3727]], "relaxed_in": "r²SCAN+rVV10", "starting_structure": "a measured one from the Crystallography Open Database"}, "values": {"band_gap_eV": 6.08, "gap_type": "indirect", "valence_top_at": "zone-boundary point k = (0.5, 0.5, 0.5)", "conduction_bottom_at": "near k = (0.33, 0.5, 0)", "least_direct_gap_eV": 6.15, "least_direct_gap_at": "zone-boundary point k = (0.5, 0, 0.5)", "band_gap_with_spin_orbit_eV": 6.08}, "ground_state": {"method": "r²SCAN+rVV10", "program": "dft", "energy_above_hull_meV_per_atom": 326, "band_gap_eV": 5.07, "magnetic_order": "none"}, "notes_on_the_results": {"notes": ["Spin–orbit coupling doesn't change the gap in r²SCAN on this structure, and so is taken not to change HSE06's.", "The remaining notes are on the crystal's structure and ground state.", "Its volume ends 5% smaller than in the measured structure from which it began. The calculation leaves out thermal and zero-point expansion."]}, "run_times": {"this_property": ["HSE06 single point with band energies (28 atoms, 24 k-points, bands at 6 k-points): 19 s on 16 vCPUs (Intel Xeon).", "r²SCAN single point (28 atoms, 36 k-points): 16 s on 4 vCPUs (Intel Xeon).", "r²SCAN single point (28 atoms, 144 k-points): 8 s on 16 vCPUs (Intel Xeon).", "r²SCAN single point with band energies, 2 runs (28 atoms, 36 k-points): 9 s (bands at 45 k-points) and 11 s (bands at 73 k-points) on 16 vCPUs (Intel Xeon).", "r²SCAN+SOC single point with band energies (28 atoms, 36 k-points, with a search for the band edges over many further k-points): 69 s on 16 vCPUs (Intel Xeon).", "Together these used 32 vCPU-minutes.", "Of these, the runs added for a study of the band edges with spin–orbit coupling (methods run: r²SCAN, r²SCAN+SOC) used 27 vCPU-minutes.", "A calculation may also rest on runs that weren't added for it."]}}